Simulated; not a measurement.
{"formula": "CaCuAu3", "space_group": "I4mm", "property": "optical response and colour of a metal", "method": {"name": "r²SCAN", "program": "dft", "known_error": "In our tests on 21 metals, its reflectance near 633 nm missed the measured one by 4 percentage points in the median, but by 19 to 28 in copper, TiN and AuAl₂, and in an earlier test by 38 in VN."}, "notes": ["The spectrum is that of independent particles, without local fields or spin–orbit coupling. The free electrons' damping isn't calculated, but taken as 0.1 eV. The transitions between bands are smeared by 0.1 eV, and their lifetimes, which would smooth peaks and dips, are left out.", "A reflectance is a flat surface's at normal incidence, and the colour is that of its mirror reflection in daylight. They and ε are means over polarisations. The film is free-standing and has that mean ε, and the sunlight is AM1.5G. The sphere is far smaller than the wavelength, and a value for a range is a mean over photon energy.", "r²SCAN puts the filled d bands of Cu and Au too high, so any transitions from them begin too low, in a true metal by some tenths of an eV.", "The lowest plasmon is taken as the first energy at which ε₁ rises through zero with an ε₂ under 2, or under 5 if that zero is sharp."], "structure": {"cell": {"a": 4.088, "c": 11.903}, "sites": [["Ca", "2a", 0, 0, 0], ["Cu", "2a", 0, 0, 0.4013], ["Au", "2a", 0, 0, 0.6063], ["Au", "4b", 0, 0.5, 0.2716]], "relaxed_in": "r²SCAN", "starting_structure": "a calculated one from the Alexandria database"}, "values": {"unscreened_plasma_energy_of_free_electrons_eV": 4.84, "least_unscreened_plasma_energy_over_polarisations_eV": 4.4, "polarisation_of_plasmon_and_onset": "across c", "lowest_plasmon_eV": null, "interband_onset_eV": null, "reflectance_percent": {"450 nm": 50, "550 nm": 55, "633 nm": 59, "650 nm": 58}, "permittivity_at_633_nm": {"ε1": -6.9, "ε2": 13}, "interband_ε2": {"0.5 eV": 74, "0.75 eV": 47, "1 eV": 35, "1.25 eV": 24, "1.5 eV": 15, "2 eV": 12, "3 eV": 8.0, "5 eV": 5.3}, "plasmonic_quality_−ε1/ε2_at_633_nm": 0.52, "colour_CIELAB": {"L*": 79, "a*": 4, "b*": 7, "C*": 8}, "sunlight_absorbed_by_an_opaque_piece_percent": 35, "daylight_through_a_10_nm_film_percent": 38, "width_of_hyperbolic_range_eV": 0.0, "absorption_of_a_small_sphere_in_water_um2_per_um3": {"400 to 700 nm": 27, "700 to 1350 nm": 5.6}, "mean_interband_ε2_from_800_to_2500_nm": 36}, "ground_state": {"method": "r²SCAN", "program": "dft", "energy_above_hull_meV_per_atom": 91, "magnetic_order": "none"}, "notes_on_the_results": {"notes": ["The free electrons' plasma energy is 4.84 eV (5.0 across c and 4.4 along c). The plasmon is given for light polarised across c, where the crystal conducts best. That polarisation's ε₁ first rises through zero at 7.76 eV, but with an ε₂ of 2.2 that is too damped to count as a plasmon. With such a loss a zero counts only if its width is under a fifth of its energy, and this one's width is 3.62 eV. That polarisation has no plasmon up to 23 eV.", "For light polarised across c, the ε₂ of the transitions between bands is already over 1 at 0.3 eV, the lowest energy that is looked at, so no onset is given.", "At 633 nm, by axis, ε is −4.1 + 13i across c and −12 + 13i along c. Depending on the polarisation, it reflects 54% across c and 70% along c, a contrast of 16 points.", "The absorption of a small sphere of it in water has no strong, clear peak between 0.5 and 5 eV, but rises to 92 μm² per μm³ by 5 eV. The sphere's plasmon needs ε₁ near −3.5 and a small ε₂.", "From 3.77 eV to 4.73 eV, ε₁ is negative for one polarisation and positive for another, and that is the widest of several such stretches. But to count as hyperbolic it has to be larger in size than ε₂ in both, and no such range is 0.05 eV wide. Within that stretch it comes nearest at 4.48 eV, where ε is −2.0 + 5.8i across c and 2.1 + 6.9i along c."]}, "run_times": {"this_property": ["r²SCAN single point with independent-particle optics (5 atoms, 576 k-points, 80 bands, k·p interpolation between the k-points): 67 s on 4 vCPUs (Intel Xeon)."]}}